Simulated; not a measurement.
{"material": "amorphous Zr₈₆Sc₈Hf₆ oxynitride with 13% N", "family": "amorphous high-κ oxides", "design": {"base": "Zr", "second": "Sc", "second_percent": 8, "third": "Hf", "third_percent": 6, "fourth": null, "fourth_percent": 0, "nitrogen": 13}, "nominal_atomic_percent": {"Hf": 2.11, "N": 8.42, "O": 56.37, "Sc": 2.82, "Zr": 30.28}, "method": "One cell of this glass, which learned potentials quenched from the melt and DFT then relaxed. One cell's values scatter about the glass's. Springs kept the hot anions from pairing. So fast a quench leaves more disorder than a real glass has, and the composition may really crystallise or unmix. VASP then calculated the cells in r²SCAN+rVV10 at one k-point, without spin. A cell counts as relaxed if no force is over 0.15 eV/Å. A learned potential proposes how the ions follow a strain or a field, and directions in which it slides are pinned. That can leave one cell's modulus a fifth too high. The moduli are Voigt's averages, an upper bound. Neighbours are counted within 1.32 times the cation's usual distance to its three nearest anions, and their means are over the cations. The mean bond length averages each kind of bond's median. The formation energy is from the elements' crystals and molecules, whose runs had their own cutoff and k-meshes, with no correction. The electrons' responses are plain r²SCAN's. The spectrum is of independent electrons on a finer mesh, with the empty bands raised by HSE06's shift. Tauc's line is fitted where α is 30,000 to 200,000 per cm, and no gap is given where it ends well below the cells' lowest transitions. The index is at 633 nm, from ε∞ in a finite field, with that spectrum's dispersion.", "check_against_measurements": {"summary": "Against measurements on dense films and bulk glasses of oxides and oxynitrides, this method's mean error, and its root-mean-square error in a change, were: density 1% low and 5% (45 cases); Young's modulus 18% low and 21% (29 cases); index 1% high and 3% (34 cases); dielectric constant κ 3% low and 37% (76 cases); Tauc gap 13% low and 23% (31 cases, and 1 with no value). Over amorphous materials of all sorts, they were 1% high and 2% for 50 bond lengths, and 1% high and 13% for 53 coordination numbers. No formation energy or thermal conductivity was compared.", "properties": {"density": {"bar": "met", "least_change_taken_as_resolved": "12%"}, "Young's modulus": {"bar": "missed, with an error in a change of 21% (23% among films), against a bar of 11% and 64% for predicting no change", "least_change_taken_as_resolved": "26%"}, "refractive index": {"bar": "missed, with an error in a change of 4.1% among films, against a bar of 3.5% and 19% for predicting no change", "least_change_taken_as_resolved": "7%"}, "dielectric constant κ": {"bar": "missed, with an error in a change of 37% (45% among films), against a bar of 15% and 90% for predicting no change", "least_change_taken_as_resolved": "57%"}, "Tauc gap": {"bar": "missed, with an error in a change of 23%, against a bar of 9% and 39% for predicting no change", "least_change_taken_as_resolved": "26%"}, "mean bond length": {"bar": "missed, with an error in a change of 2.7% among films, against a bar of 2% and 22% for predicting no change", "least_change_taken_as_resolved": "4%"}, "mean coordination number": {"bar": "missed, with an error in a change of 13% (15% among films), against a bar of 10% and 69% for predicting no change", "least_change_taken_as_resolved": "17%"}}}, "known_limit": "In the comparison with measurements, five of nine films with much La or Zr had a calculated κ of 1.6 to 1.8 times the measured one, though two of LaLuO₃ had a third too little. So a rise in κ that comes from adding either may not be real.", "atoms_in_the_cell": {"Hf": 2, "N": 8, "O": 55, "Sc": 2, "Zr": 30}, "density_g_per_cm3": 5.741, "youngs_modulus_gpa": 133.532, "mean_coordination": 6.382, "mean_bond_length_angstrom": 2.134, "formation_energy_ev_per_atom": -3.393, "static_dielectric_constant": 26.65, "refractive_index": 2.305, "tauc_gap_ev": 3.875, "bulk_modulus_gpa": 102.706, "shear_modulus_gpa": 52.026, "electronic_dielectric_constant": 5.07, "hse06_gap_between_levels_at_gamma_ev": 3.918, "failures": [], "structure_from_the_learned_potential": {"cubic_cell_side_angstrom": 10.645, "positions_angstrom": {"Hf": [[0.136, 3.955, 8.901], [4.677, 4.632, 10.07]], "N": [[4.146, 3.879, 1.194], [0.243, 10.189, 0.524], [6.661, 4.569, 10.375], [2.179, 4.609, 9.585], [1.507, 2.253, 8.694], [3.002, 7.768, 5.749], [7.978, 10.347, 0.204], [6.095, 9.581, 2.408]], "O": [[3.746, 10.153, 4.021], [5.761, 1.526, 1.144], [6.656, 9.503, 8.556], [4.418, 6.606, 10.424], [6.863, 6.159, 5.279], [3.04, 6.698, 2.529], [1.514, 4.003, 1.847], [9.292, 5.339, 5.605], [5.495, 8.512, 6.271], [8.507, 2.449, 0.987], [3.923, 2.672, 6.144], [1.83, 4.769, 4.703], [0.667, 7.375, 4.627], [3.221, 5.621, 7.181], [6.938, 3.977, 3.413], [4.925, 7.773, 3.831], [2.153, 10.495, 6.219], [4.273, 3.124, 8.748], [3.3, 9.273, 1.746], [7.65, 0.882, 6.8], [0.383, 2.114, 0.743], [4.999, 9.223, 10.598], [9.645, 2.196, 8.724], [9.739, 10.166, 8.603], [8.615, 7.605, 3.334], [1.845, 7.992, 10.482], [6.766, 7.424, 0.703], [4.811, 0.343, 6.03], [5.877, 6.271, 7.699], [0.849, 7.134, 8.103], [0.715, 4.515, 7.058], [9.042, 7.914, 6.46], [6.735, 1.801, 9.002], [9.994, 10.485, 5.92], [6.354, 3.36, 6.641], [1.697, 9.904, 8.618], [1.313, 2.202, 5.915], [9.117, 2.686, 5.915], [3.176, 0.952, 0.443], [4.287, 0.198, 8.676], [4.537, 4.933, 4.472], [3.86, 8.18, 8.573], [9.19, 10.277, 3.092], [7.95, 7.219, 8.856], [8.301, 5.08, 1.743], [0.947, 9.582, 3.605], [9.401, 7.66, 0.451], [10.082, 4.811, 10.586], [10.106, 2.134, 3.488], [6.69, 1.337, 4.242], [4.303, 2.217, 3.584], [2.184, 1.265, 2.974], [7.774, 9.637, 5.113], [10.086, 4.766, 3.42], [8.758, 4.685, 8.256]], "Sc": [[5.18, 1.672, 7.586], [2.535, 6.637, 9.177]], "Zr": [[8.201, 9.654, 7.268], [6.736, 3.377, 1.387], [3.074, 4.764, 2.927], [2.985, 9.739, 10.186], [5.883, 7.703, 9.233], [1.427, 6.446, 6.256], [8.303, 5.903, 10.482], [5.647, 3.18, 4.746], [7.996, 6.209, 7.004], [0.427, 0.482, 2.4], [2.933, 1.261, 4.963], [0.031, 8.609, 9.864], [4.899, 7.915, 1.723], [2.326, 2.893, 0.212], [0.74, 0.668, 7.493], [4.195, 0.592, 2.2], [0.053, 3.731, 5.067], [8.253, 5.664, 3.804], [6.176, 0.266, 10.194], [10.056, 3.72, 1.725], [8.569, 1.036, 4.748], [2.664, 3.579, 7.494], [7.977, 2.778, 7.659], [2.556, 8.316, 3.798], [9.511, 0.923, 10.37], [8.001, 8.976, 1.684], [4.799, 6.55, 5.854], [9.831, 8.779, 4.579], [3.731, 9.457, 7.023], [5.814, 9.656, 4.543]]}}, "structure_relaxed_by_dft": {"cubic_cell_side_angstrom": 10.649, "positions_angstrom": {"Hf": [[0.135, 4.011, 8.886], [4.722, 4.611, 10.027]], "N": [[4.141, 3.856, 1.154], [0.223, 10.171, 0.556], [6.685, 4.526, 10.378], [2.154, 4.595, 9.554], [1.457, 2.269, 8.665], [2.998, 7.785, 5.748], [7.971, 10.364, 0.216], [6.121, 9.546, 2.416]], "O": [[3.77, 10.139, 4.009], [5.781, 1.503, 1.163], [6.642, 9.534, 8.554], [4.426, 6.582, 10.408], [6.827, 6.219, 5.245], [3.049, 6.68, 2.508], [1.523, 4.01, 1.848], [9.136, 5.165, 5.606], [5.498, 8.492, 6.3], [8.534, 2.429, 1.075], [3.991, 2.677, 6.146], [1.816, 4.768, 4.704], [0.649, 7.353, 4.637], [3.202, 5.625, 7.19], [6.816, 4.128, 3.357], [4.897, 7.753, 3.835], [2.171, 10.51, 6.217], [4.259, 3.111, 8.725], [3.303, 9.268, 1.741], [7.626, 0.881, 6.818], [0.401, 2.092, 0.804], [4.992, 9.239, 10.598], [9.592, 2.3, 8.89], [9.716, 10.207, 8.607], [8.638, 7.611, 3.314], [1.843, 8.005, 10.473], [6.761, 7.435, 0.668], [4.839, 0.329, 6.008], [5.842, 6.252, 7.723], [0.825, 7.121, 8.125], [0.699, 4.536, 7.025], [8.994, 7.873, 6.419], [6.721, 1.807, 9.001], [10.005, 10.413, 5.944], [6.44, 3.455, 6.641], [1.661, 9.925, 8.618], [1.4, 2.227, 5.91], [9.339, 2.521, 6.108], [3.19, 0.959, 0.423], [4.262, 0.208, 8.646], [4.497, 4.94, 4.496], [3.84, 8.204, 8.59], [9.201, 10.297, 3.106], [7.926, 7.24, 8.829], [8.317, 5.084, 1.715], [0.949, 9.574, 3.607], [9.389, 7.65, 0.408], [10.117, 4.83, 10.606], [10.135, 2.147, 3.563], [6.815, 1.545, 4.239], [4.347, 2.207, 3.588], [2.212, 1.251, 2.979], [7.758, 9.68, 5.107], [10.079, 4.789, 3.43], [8.759, 4.738, 8.312]], "Sc": [[5.203, 1.646, 7.575], [2.54, 6.638, 9.197]], "Zr": [[8.196, 9.638, 7.262], [6.742, 3.364, 1.41], [3.08, 4.749, 2.927], [2.976, 9.753, 10.164], [5.884, 7.727, 9.24], [1.426, 6.459, 6.271], [8.323, 5.881, 10.443], [5.671, 3.222, 4.771], [7.933, 6.176, 6.996], [0.429, 0.491, 2.422], [2.988, 1.264, 4.958], [0.029, 8.626, 9.852], [4.896, 7.918, 1.708], [2.331, 2.904, 0.207], [0.729, 0.682, 7.444], [4.193, 0.604, 2.192], [0.041, 3.723, 5.07], [8.224, 5.668, 3.775], [6.181, 0.268, 10.189], [10.077, 3.754, 1.728], [8.612, 1.035, 4.783], [2.655, 3.569, 7.455], [8.009, 2.768, 7.687], [2.547, 8.302, 3.776], [9.515, 0.942, 10.417], [8.04, 8.957, 1.661], [4.785, 6.533, 5.858], [9.825, 8.771, 4.573], [3.736, 9.462, 7.019], [5.796, 9.567, 4.526]]}}, "run_times": ["melt and quench on the learned potential PET-MAD-S 1.6 (with VASP's single points, to correct its pressure), 6 runs (97 to 102 atoms): 4,381 to 8,682 s each on 4 vCPUs (AMD EPYC).", "r²SCAN+rVV10 relaxation in VASP, 5 runs (97 to 102 atoms): 231 to 1,693 s each on 16 vCPUs (AMD EPYC, Intel Xeon).", "r²SCAN response to a field in VASP, 4 runs (97 to 102 atoms): 1,131 to 2,699 s each on 16 vCPUs (AMD EPYC, Intel Xeon).", "r²SCAN+rVV10 force constants in VASP, 4 runs (97 to 102 atoms): 426 to 1,169 s each on 16 vCPUs (AMD EPYC, Intel Xeon).", "r²SCAN+rVV10 elastic constants in VASP, 5 runs (97 to 102 atoms): 437 to 1,075 s each on 16 vCPUs (AMD EPYC, Intel Xeon).", "HSE06 levels in VASP, 4 runs (97 to 102 atoms): 166 to 387 s each on 16 vCPUs (AMD EPYC, Intel Xeon).", "r²SCAN optical spectrum in VASP, 4 runs (97 to 102 atoms): 644 to 916 s each on 16 vCPUs (AMD EPYC, Intel Xeon)."]}